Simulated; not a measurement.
{"formula": "BaTe3", "space_group": "Pmm2", "property": "electric field gradients and quadrupole couplings", "method": {"name": "r²SCAN+rVV10", "program": "dft", "known_error": "In our tests on 74 crystals, 83 quadrupole couplings of various elements lay typically 10% from the measured ones, and within 25% four times in five, though small ones can be far off."}, "notes": ["The gradients are for atoms at rest. Vzz is the tensor's principal value of largest size. A coupling is the size of eQVzz/h, for the isotope's tabulated quadrupole moment Q (Stone, IAEA, INDC(NDS)-0833, 2021). A site's number counts its element's sites in the structure's order.", "Spin–orbit coupling is left out, which can move the gradients at and beside Te. In our tests it moved some heavy elements' by next to nothing, and Bi's in Bi₂Se₃ by over half."], "caution": "Some of these results are doubtful; see the notes after them.", "structure": {"cell": {"a": 5.702, "b": 5.824, "c": 4.482}, "sites": [["Ba", "1a", 0, 0, 0], ["Te", "1b", 0, 0.5, 0.4891], ["Te", "1c", 0.5, 0, 0.5086], ["Te", "1d", 0.5, 0.5, 0.6754]], "relaxed_in": "r²SCAN+rVV10", "starting_structure": "a calculated one from the Alexandria database"}, "values": {"sites": {"Ba": {"Vzz_1e21_V_per_m2": -2.11, "asymmetry": 0.9, "Vzz_axis": "along c", "isotope": "137Ba", "quadrupole_coupling_size_MHz": 12.0, "highest_NQR_line_MHz": 6.78}, "Te1": {"Vzz_1e21_V_per_m2": 64.6, "asymmetry": 0.2}, "Te2": {"Vzz_1e21_V_per_m2": 64.4, "asymmetry": 0.15}, "Te3": {"Vzz_1e21_V_per_m2": -66.4, "asymmetry": 0.03}}}, "ground_state": {"method": "r²SCAN+rVV10", "program": "dft", "energy_above_hull_meV_per_atom": 66, "magnetic_order": "none"}, "notes_on_the_results": {"notes": ["At Te1, Te2 and Te3, a coarser mesh of k-points may change the gradient by up to a quarter, or by 0.04 × 10²¹ V/m² where it is small.", "Where the asymmetry is near 1, Vzz's sign and axis say little.", "The remaining notes are on the crystal's structure and ground state.", "The crystal lies 66 meV per atom above another structure of this formula, one from the Materials Project in space group P-42_1m."]}, "run_times": {"this_property": ["r²SCAN+rVV10 single point with electric field gradients, 2 runs (4 atoms): 18 s (2,600 k-points) and 37 s (6,552 k-points) on 16 vCPUs (AMD EPYC)."]}}